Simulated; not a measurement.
{"formula": "Ag2SeBr8", "space_group": "P-1", "property": "effective masses", "method": {"name": "r²SCAN+rVV10 without spin–orbit coupling or phonons, as the bare bands' conductivity masses, averaged over each edge's carriers at 300 K", "program": "The DFT code and BoltzTraP2 26.3.1", "known_error": "In our tests against HSE06 with spin–orbit coupling, r²SCAN's mean masses were 8% off for the electrons of 12 semiconductors and 13% off for the holes of nine, which were mostly too light."}, "notes": ["A carrier's mass is the harmonic mean over directions.", "The distance to the next band is the least at one k-point, among the states within 0.1 eV of the edge.", "Coordinates of k are in the reciprocal axes of the conventional cell.", "The remaining notes are on the crystal's structure and ground state.", "r²SCAN+rVV10 puts Cu's and Ag's filled d levels too high, so such a compound's gap is typically 1 to 2 eV too narrow, and can close."], "values": {"electron_mass_mₑ": 0.78, "electron_masses_by_direction_mₑ": {"at 13° from [11−1]": 0.33, "at 18° from [1−1−1]": 1.9, "at 8° from [101]": 3.5}, "electron_density_of_states_mass_mₑ": 1.2, "effective_density_of_conduction_states_at_300_K_per_cm3": 3.3e+19, "conduction_bottom_at": "zone-boundary point k = (0.5, 0, −0.5)", "distance_to_the_next_conduction_band_eV": 0.59, "hole_mass_mₑ": 1.7, "hole_masses_by_direction_mₑ": {"at 3° from a": 0.9, "at 18° from [011]": 2.2, "at 8° from [01−1]": 5.5}, "hole_density_of_states_mass_mₑ": 2.0, "effective_density_of_valence_states_at_300_K_per_cm3": 7.2e+19, "valence_top_at": "zone-boundary point k = (0, 0.5, −0.5)", "distance_to_the_next_valence_band_eV": 0.26}, "structure": {"cell": {"a": 7.088, "b": 6.7, "c": 7.043, "alpha": 92.26, "beta": 101, "gamma": 101.3}, "sites": [["Ag", "2i", 0.4463, 0.7658, 0.9197], ["Se", "1a", 0, 0, 0], ["Br", "2i", 0.1112, 0.8545, 0.7063], ["Br", "2i", 0.2054, 0.364, 0.958], ["Br", "2i", 0.3031, 0.9201, 0.2346], ["Br", "2i", 0.3893, 0.4414, 0.6003]], "relaxed_in": "r²SCAN+rVV10", "starting_structure": "a calculated one from the Alexandria database"}, "ground_state": {"method": "r²SCAN+rVV10", "program": "dft", "energy_above_hull_meV_per_atom": 47, "magnetic_order": "none"}, "run_times": {"this_property": ["r²SCAN+rVV10 single point with band energies, 5 runs (11 atoms, 36 k-points): from 9 s (bands at 91 k-points) to 32 s (bands at 320 k-points) on 16 vCPUs (Intel Xeon), summing to 97 s.", "BoltzTraP2, band interpolation and Boltzmann transport (11 atoms, 4 bands, 622 irreducible k-points): 7 s on 4 vCPUs (Intel Xeon).", "Together these used 26 vCPU-minutes."]}}